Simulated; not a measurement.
{"formula": "CaSc3Ga4", "space_group": "P4/mmm", "property": "relaxed structure and formation energy", "method": {"name": "r²SCAN", "program": "dft", "known_error": "On alloys and other crystals with few anions or none in our tests, it missed measured formation enthalpies by 0.05 eV per atom and volumes by 1.5% on average. Its competing phases and elements may have used any of our builds. Put on one zero, their energies agreed within 0.13 meV per atom in nine of ten, but about one magnetic run in fifty ended in another state."}, "notes": ["A learned potential took the relaxation's first steps, and DFT finished it. No distortion of lower symmetry was looked for, except any that an order of spins or orbitals brings, so the crystal may be unstable against one.", "The hull is built from a list of measured and predicted phases of these elements, in the same method. Most of those were relaxed by a learned potential and then loosely by DFT, which in a few left the potential's cell as it was.", "In our tests the cohesive energies of 22 transition metals missed by 0.4 eV per atom on average, and a compound carries its elements' errors in proportion.", "The states at the Fermi level are averaged over about 0.1 eV.", "A label such as Sc1 counts that element's sites, in the structure's order.", "The formation energy is relative to fcc Ca, hcp Sc (ferromagnetic in r²SCAN, unlike the real metal; the moments lower that metal by about 40 meV per Sc atom) and α-Ga.", "Our list of phases has no other structure of this formula, so none was compared."], "values": {"formation_energy_eV_per_atom": -0.562, "energy_above_hull_meV_per_atom": 84, "cohesive_energy_eV_per_atom": 3.75, "band_gap_eV": 0.0, "states_at_fermi_level_per_eV_per_atom": 0.43, "unenhanced_sommerfeld_coefficient_mJ_per_K2_per_mol_of_atoms": 1.01, "density_g_per_cm3": 4.76, "volume_Å3_per_atom": 19.78, "magnetic_order": "none", "dimensions_of_bonding": 3, "is_polar": false, "nearest_neighbours_Å": {"Sc–Ga": 2.9, "Ca–Ga": 3.0}, "neighbours": {"Ca": "8 Ga at 3.00 Å and 6 Sc (2 at 3.40 and 4 at 3.41 Å)", "Sc1": "8 Ga at 2.90 Å, 2 Ca at 3.40 Å and 4 Sc at 3.41 Å", "Sc2": "8 Ga at 3.00 Å, 2 Sc at 3.40 Å and 4 Ca at 3.41 Å", "Sc3": "8 Ga at 2.90 Å and 6 Sc (2 at 3.40 and 4 at 3.41 Å)", "Ga": "6 Sc (4 at 2.90 and 2 at 3.00 Å), 2 Ca at 3.00 Å and 1 Ga at 3.22 Å"}, "lowest_mixture_of_other_formulas": [{"formula": "ScGa", "space_group": "Cmcm", "share_of_atoms": 0.75, "formation_energy_eV_per_atom": -0.683, "structure_is_from": "the Materials Project"}, {"formula": "CaGa", "space_group": "Cmcm", "share_of_atoms": 0.25, "formation_energy_eV_per_atom": -0.534, "structure_is_from": "the Materials Project"}], "energy_above_that_mixture_meV_per_atom": 84}, "structure": {"cell": {"a": 4.824, "c": 6.801}, "sites": [["Ca", "1a", 0, 0, 0], ["Sc", "1b", 0, 0, 0.5], ["Sc", "1c", 0.5, 0.5, 0], ["Sc", "1d", 0.5, 0.5, 0.5], ["Ga", "4i", 0, 0.5, 0.263]], "relaxed_in": "r²SCAN", "before_relaxation": {"source": "a calculated one from the Alexandria database", "space_group": "P4/mmm", "cell": {"a": 4.856, "c": 6.82}, "sites": [["Ca", "1a", 0, 0, 0], ["Sc", "1b", 0, 0, 0.5], ["Sc", "1c", 0.5, 0.5, 0], ["Sc", "1d", 0.5, 0.5, 0.5], ["Ga", "4i", 0, 0.5, 0.2624]]}}, "notes_on_the_results": {"notes": ["No lower state came from starting with parallel or opposed spins."]}, "run_times": {"relaxation_and_ground_state": ["The learned potential PET-MAD, first guess at the structure, which DFT may not use (8 atoms): 17 s on 4 vCPUs (Intel Xeon).", "r²SCAN single point, 9 runs (8 atoms): from 8 s (192 k-points, light settings) to 14 s (500 k-points) on 4 vCPUs (AMD EPYC), summing to 1.8 min.", "r²SCAN single point, 2 runs (16 atoms, 96 k-points, spin-polarised, light settings): 10 to 11 s each on 16 vCPUs (AMD EPYC).", "r²SCAN relaxation (8 atoms, 256 k-points, 4 steps): 15 s on 4 vCPUs (AMD EPYC).", "r²SCAN relaxation (8 atoms, 500 k-points, 4 steps): 11 s on 16 vCPUs (AMD EPYC).", "r²SCAN single point with band energies (8 atoms, 256 k-points, bands at 149 k-points): 15 s on 4 vCPUs (AMD EPYC).", "Together these used 19 vCPU-minutes."]}}